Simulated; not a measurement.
{"formula": "Ti2ON2", "space_group": "P1", "property": "effective masses", "method": {"name": "r²SCAN without spin–orbit coupling or phonons, as the bare bands' conductivity masses, averaged over each edge's carriers at 300 K", "program": "The DFT code and BoltzTraP2 26.3.1", "known_error": "In our tests against HSE06 with spin–orbit coupling, r²SCAN's mean masses were 8% off for the electrons of 12 semiconductors and 13% off for the holes of nine, which were mostly too light."}, "notes": ["A carrier's mass is the harmonic mean over directions.", "The distance to the next band is the least at one k-point, among the states within 0.1 eV of the edge.", "The remaining notes are on the crystal's structure and ground state.", "The gap in r²SCAN is typically 20 to 30% too narrow, by our tests."], "values": {"electron_mass_mₑ": 0.95, "electron_masses_by_direction_mₑ": {"at 21° from [101]": 0.84, "at 15° from b": 0.99, "at 7° from [10−1]": 1.0}, "electron_density_of_states_mass_mₑ": 0.94, "effective_density_of_conduction_states_at_300_K_per_cm3": 2.3e+19, "conduction_bottom_at": "Γ", "distance_to_the_next_conduction_band_eV": 0.6, "hole_mass_mₑ": 1.4, "hole_masses_by_direction_mₑ": {"at 3° from [101]": 0.63, "at 7° from [011]": 2.3, "at 7° from [110]": 6.4}, "hole_density_of_states_mass_mₑ": 2.3, "effective_density_of_valence_states_at_300_K_per_cm3": 8.6e+19, "valence_top_at": "Γ", "distance_to_the_next_valence_band_eV": 0.07}, "structure": {"cell": {"a": 8.15, "b": 8.168, "c": 8.166, "alpha": 109.38, "beta": 109.48, "gamma": 109.44}, "sites": [["Ti", "1a", 0, 0, 0], ["Ti", "1a", 0.0007, 0.4942, 0.5009], ["Ti", "1a", 0.0442, 0.7429, 0.2782], ["Ti", "1a", 0.2116, 0.44, 0.2412], ["Ti", "1a", 0.2434, 0.7775, 0.0245], ["Ti", "1a", 0.2547, 0.282, 0.5289], ["Ti", "1a", 0.2902, 0.0234, 0.7282], ["Ti", "1a", 0.4684, 0.2388, 0.2024], ["Ti", "1a", 0.4883, 0.4701, 0.9682], ["Ti", "1a", 0.5037, 0.9868, 0.4914], ["Ti", "1a", 0.5325, 0.731, 0.7833], ["Ti", "1a", 0.6937, 0.9422, 0.2331], ["Ti", "1a", 0.7386, 0.1809, 0.9475], ["Ti", "1a", 0.7618, 0.7018, 0.4525], ["Ti", "1a", 0.7927, 0.5304, 0.7404], ["Ti", "1a", 0.9617, 0.2314, 0.7002], ["O", "1a", 0.222, 0.9709, 0.9354], ["O", "1a", 0.2762, 0.7117, 0.2553], ["O", "1a", 0.457, 0.499, 0.2232], ["O", "1a", 0.7204, 0.2591, 0.7153], ["O", "1a", 0.7675, 0.7596, 0.7145], ["O", "1a", 0.7732, 0.7155, 0.2162], ["O", "1a", 0.9566, 0.2118, 0.4366], ["O", "1a", 0.9573, 0.4524, 0.2135], ["N", "1a", 0.0043, 0.2195, 0.9472], ["N", "1a", 0.0369, 0.7604, 0.539], ["N", "1a", 0.0488, 0.5239, 0.7615], ["N", "1a", 0.2241, 0.2513, 0.76], ["N", "1a", 0.2349, 0.2108, 0.2589], ["N", "1a", 0.2603, 0.0199, 0.4726], ["N", "1a", 0.2727, 0.5326, 0.524], ["N", "1a", 0.4511, 0.7096, 0.9792], ["N", "1a", 0.493, 0.9385, 0.7122], ["N", "1a", 0.5068, 0.0332, 0.2595], ["N", "1a", 0.5407, 0.4745, 0.7538], ["N", "1a", 0.5501, 0.2606, 0.002], ["N", "1a", 0.724, 0.4397, 0.4486], ["N", "1a", 0.7359, 0.9461, 0.4985], ["N", "1a", 0.7756, 0.9968, 0.0413], ["N", "1a", 0.9898, 0.7487, 0.0283]], "relaxed_in": "r²SCAN", "starting_structure": "a calculated one from the Materials Project"}, "ground_state": {"method": "r²SCAN", "program": "dft", "energy_above_hull_meV_per_atom": 64, "magnetic_order": "none"}, "run_times": {"this_property": ["r²SCAN single point with band energies, 5 runs (40 atoms, 3×3×3 k-mesh): from 28 s (bands at 63 k-points) to 3.2 min (bands at 320 k-points) on 16 vCPUs, summing to 10 min.", "BoltzTraP2, band interpolation and Boltzmann transport (40 atoms, 5 bands, 594 irreducible k-points): 5 s on 4 vCPUs (AMD EPYC).", "Together these used 2.7 vCPU-hours."]}}